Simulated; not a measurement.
{"film": "amorphous In–Ga–Zn oxide (In:Ga:Zn = 3:2:1)", "defect": "two H in an oxygen vacancy", "method": "Plane-wave PAW DFT in VASP 6.6.1, with the potentials In_d, Ga_d_GW, Zn, O and H, at 450 eV, in a periodic amorphous cell of about 72 metal atoms, made self-consistent at the one k-point (¼, ¼, ¼). Each run begins with a rough one in PBEsol, which in a charged cell gives a BRMIX warning, as it starts from neutral atoms. Every run is a single point at a structure that r²SCAN relaxed in our DFT code, in a cell that a learned potential had quenched. A defect's structure is a minimum from a search about one site. It needn't be the lowest there, nor its charge the stable one. The cell has one defect for about 100 O, and a uniform background cancels any charge. Its O are matched to the perfect film's by the least movement, which also names any vacant site, and a distance from the defect is from the nearest of that site and its H. r²SCAN and LAK are meta-GGAs, and HSE06 is a screened hybrid. A shift is a core electron's binding energy, as XPS sees it, less its element's mean in the perfect cell. An initial-state shift has no hole, and is that of the depth of r²SCAN's 1s level, for the metals too. A shift with the hole comes from the cost in total energy of taking an electron from one atom's O 1s, In 3d, Ga 2p or Zn 2p shell and out of the cell, while the valence electrons relax, without spin, and the atoms and the other core electrons are held. That cost less the 1s level's depth is set against its mean over eight O, or two atoms of that metal, drawn at random from the perfect cell, and the difference is added to the initial-state shift. A defect's cell is aligned with the perfect one on the levels of the half of the atoms that lie furthest from the defect. The atoms described are any hydroxyl's O, the nearest metal to any H on metal and, where electrons are trapped, the nearby metal or pair of metals whose spheres gain most s electrons in r²SCAN. Beside an H, those must also match the metals that hold the electrons in our DFT code. If that leaves no O or no metal, the most changed one is added, which is that within 4 Å whose 1s level the defect moves most, up or down. In, Ga and Zn count as bonded to O within 2.65, 2.35 and 2.5 Å, and to H within 2.45, 2.2 and 2.25, and H to O within 1.3.", "film's_making": "The film is modelled by 8 cubic, periodic and stoichiometric cells of 174 atoms, with no surface and no hydrogen of their own. A learned potential cooled each from a melt, at 10 K/ps from 1,900 to 700 K, at no pressure. r²SCAN relaxed the cells to zero pressure, though a cube keeps a shear stress of about 1 GPa, and aged them: it put a vacancy (neutral, and +2) or a proton at each O, or a hydride beside each metal atom, relaxed, undid that and relaxed again, and kept any form that was over 0.04 eV lower with no O–O or metal–metal bond. A wider search can still find lower ones. A sputtered or ALD film isn't made so, and its structure may differ.", "known_errors": "An initial-state shift can have the wrong sign beside a defect: in our first 450 or so defects, r²SCAN's hole added 0.4 to 1.0 eV at a hydroxyl, and took 0.3 to 1.0 eV from a metal with trapped electrons, 0.2 ± 0.1 from a hydride's metal and 0.1 ± 0.2 from an O beside a vacancy. Beside a charged defect that was alone, with no free carriers, the shifts would be roughly 0.2 eV higher for each positive charge and lower for each negative one, which can be 100% of them, and that isn't added. The few drawn atoms leave the zero of the shifts with a hole unsure by about 0.04 eV, or 8% of a shift of 0.5 eV. In five defects' cells, a cutoff of 600 eV or four k-points moved r²SCAN's shifts by at most 0.01 eV, or 2% of their mean size. Between gases, such shifts were within about 5% of those of PySCF with all electrons, though each metal had only two or three gases. No larger cell was tried, and no second code has repeated a film.", "lab_check": "Against hydroxyls' measured O 1s shifts in eight crystalline hydroxides and oxyhydroxides, r²SCAN's were 14% (0.16 eV) off on average, mostly too small, which passes our bar of 25%. LAK's and HSE06's were 12% off. In amorphous InGaZnO₄, ZnGa₂O₄ and ZnAl₂O₄, seven separations of O 1s from a metal's line, less the same in that metal's own oxide, were 92% (0.23 eV) off in r²SCAN, which misses that bar, though the sources themselves scatter by 0.1 to 0.3 eV. The shifts of metal–metal bonds in GaSe and InSe had the right sign and were 33% too small, but are too few for a test. No shift at a vacancy or a hydride was checked.", "series": "XPS shifts: pairs of H in oxygen vacancies in amorphous In–Ga–Zn oxide (In:Ga:Zn = 3:2:1)", "cell": {"name": "cell 2, site 82", "atoms_with_no_defect": "In36 Ga24 Zn12 O102", "side_Å": 13.08, "film's_density_g/cm³": 6.15}, "charge": "+2", "hydrogen_is": "one H on metal and a hydroxyl", "metals_about_the_vacant_site_in_the_perfect_film": "In2Zn", "atoms_within_4_Å_of_the_defect_or_described_below,_by_their_numbers_in_this_cell,_xyz_in_Å": "the vacant site: 0.34 -0.55 0.36; H 173: 0.00 0.00 0.00; H 174: 2.14 -0.71 2.56; O 102: 3.09 -0.79 2.40; In 3: -0.34 -1.23 -1.26; Zn 67: 0.49 1.77 0.54; O 172: -0.10 -2.85 0.14; Ga 40: 3.77 -2.52 1.96; O 139: -1.38 1.86 1.01; In 1: -0.72 -2.30 2.00; O 142: -0.54 -0.43 2.86; O 107: 2.63 0.80 -0.08; In 6: 3.85 1.17 1.60; O 162: 1.57 -0.93 -2.16; Ga 57: 2.93 -0.79 -0.86; O 87: -2.33 -0.58 -1.85; O 124: 2.40 -3.82 2.25; O 93: 0.79 2.86 -1.09; O 166: 3.17 -2.37 0.06; Zn 63: 4.89 -0.59 4.15; O 72: 1.89 2.38 1.81; Ga 38: -1.79 0.90 2.50; O 157: 4.59 1.24 3.49; O 122: 4.82 -2.53 3.57; Zn 65: -0.50 -1.20 4.69; O 79: -0.05 -3.09 3.81; O 153: -2.09 2.20 -1.97; In 10: 1.67 -3.98 0.13; O 101: -0.23 1.18 -3.54; Ga 44: -0.45 2.83 -2.42; Ga 55: 1.41 -4.18 3.82; O 88: 0.61 -0.48 6.03; O 156: 4.06 -0.62 6.00; Zn 69: 1.76 0.96 -3.45", "atoms": [{"line": "O 1s of atom 102", "is": "a hydroxyl's O", "neighbours_(and_how_many_O_each_metal_has)": "Ga at 1.91 Å (5 O), In at 2.24 Å (6 O); H at 0.967 Å", "from_the_defect_Å": 0.97, "in_the_perfect_film": "Ga at 1.80 Å (5 O), Zn at 2.03 Å (5 O), In at 2.11 Å (6 O)", "moved_from_there_Å": 0.37, "initial-state_shift_in_r²SCAN_eV": 0.95, "of_which_the_change_from_the_perfect_film_eV": 1.83, "shift_with_the_hole_eV": {"r²SCAN": 1.97, "LAK": 2.1, "HSE06": 2.01}}, {"line": "In 3d of atom 3", "is": "the nearest metal to an H on metal", "neighbours": "O at 2.14, 2.16, 2.17 and 2.27 Å; H at 1.79 Å; nearest metal Ga at 2.98 Å", "from_the_defect_Å": 1.79, "in_the_perfect_film": "O at 2.04, 2.13, 2.13, 2.22 and 2.24 Å; nearest metal Ga at 2.92 Å", "moved_from_there_Å": 0.27, "initial-state_shift_in_r²SCAN_eV": 0.76, "of_which_the_change_from_the_perfect_film_eV": 0.26, "shift_with_the_hole_eV": {"r²SCAN": 0.59, "LAK": 0.59, "HSE06": 0.62}}], "other_atoms_within_4_Å": {"columns": "the atom (and its neighbours), its distance from the defect in Å, its initial-state shift in r²SCAN, and the change in that from the perfect film, in eV", "rows": ["Zn 67 (4 O and 1 H, was 5 O) 1.92 0.07 0.69", "O 172 (In3, was In4) 2.36 0.69 0.16", "Ga 40 (5 O) 2.50 0.47 0.62", "O 139 (InGaZn) 2.53 -0.49 0.24", "In 1 (4 O, was 5 O) 2.62 0.21 0.60", "O 142 (InGaZn) 2.65 0.23 0.88", "O 107 (In2GaZn) 2.70 -0.01 0.38", "In 6 (6 O) 2.71 -0.28 0.51", "O 162 (In2GaZn) 2.83 0.91 -0.06", "Ga 57 (4 O) 2.88 0.27 0.11", "O 87 (InGa2Zn, was InGa2) 3.03 0.55 0.10", "O 124 (InGa2Zn) 3.14 0.71 0.10", "O 93 (InGaZn) 3.17 -0.20 0.20", "O 166 (In2Ga2) 3.17 0.55 0.20", "Zn 63 (4 O, was 5 O) 3.18 -0.31 0.42", "O 72 (InGaZn) 3.19 -0.23 0.17", "Ga 38 (4 O) 3.20 -0.28 0.38", "O 157 (InGaZn) 3.27 -0.29 0.52", "O 122 (In2GaZn) 3.39 0.12 0.59", "Zn 65 (4 O) 3.43 0.19 0.53", "O 79 (InGaZn) 3.47 0.31 0.47", "O 153 (InGa2) 3.62 -0.47 0.01", "In 10 (6 O) 3.69 0.20 -0.05", "O 101 (InGa2Zn) 3.74 0.64 0.11", "Ga 44 (4 O) 3.75 0.01 0.03", "Ga 55 (4 O) 3.77 0.28 0.10", "O 88 (In2Zn) 3.80 0.35 0.18", "O 156 (In3Zn) 3.94 0.39 -0.01", "Zn 69 (4 O) 3.99 0.53 0.01"]}, "initial-state_shifts_in_r²SCAN_of_the_cell's_100_O_other_than_a_hydroxyl's": {"mean_change_from_the_perfect_film_of_the_17_within_4_Å_eV": 0.25, "greatest_eV": {"here": 0.94, "at_the_same_sites_in_the_perfect_film": 0.97}, "number_over_+0.8_eV": {"here": 3, "at_the_same_sites_in_the_perfect_film": 3}}, "rough_addition_to_the_shifts_beside_the_defect_if_it_were_alone,_with_no_background_or_free_carriers,_as_a_point_charge_in_the_film's_calculated_static_permittivity_eV": 0.37, "mean_seconds_for_one_hole_on_16_vCPUs,_with_the_last_two_starting_from_r²SCAN's_orbitals": {"the start in PBEsol": 262, "r²SCAN": 348, "LAK": 413, "HSE06": 2248}, "run_times": ["r²SCAN ground state, with core levels and field gradients, in VASP, 2 runs (174 to 175 atoms): 671 to 875 s each on 16 vCPUs (AMD EPYC, Intel Xeon).", "single points with a core hole in r²SCAN, then LAK, then HSE06, in VASP, 2 runs (175 atoms): 2,399 to 4,145 s each on 16 vCPUs (AMD EPYC).", "LAK ground state, with core levels and field gradients, in VASP (175 atoms): 666 s on 16 vCPUs (Intel Xeon).", "HSE06 ground state, with core levels and field gradients, in VASP (175 atoms): 4,310 s on 16 vCPUs (AMD EPYC)."]}